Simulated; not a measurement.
{"formula": "Pd5ZnSe", "space_group": "P4/mmm", "property": "surface energy and work function", "of": {"face": "(0 0 1)", "termination": "half a plane of Se, with 2 Pd at 1.60 Å beneath it as cut"}, "method": {"name": "r²SCAN on a slab", "program": "dft", "known_error": "In our r²SCAN tests, work functions were 0.2 eV too low on average and up to 0.7 (37 faces of 16 crystals), and five elements' mean surface energies within 21% of measurement; compounds' are untested."}, "notes": ["The surface stress is rough: in our test on one face of a metal, it went from 0.8 to 1.9 N/m with the mesh and the thickness.", "The cut leaves half of one plane on each side, and a face that ends in a whole plane can have very different values.", "The cut breaks 25.6 Pd–Se (2.55 Å) and 12.8 Pd–Pd (3.21 Å) bonds per nm², for the two new faces together.", "The slab is bare and stoichiometric. A learned potential (PET-OMat) chose its cut and starting positions, from which r²SCAN relaxed it. A reconstruction may have been missed, and no other thickness was tried."], "structure": {"cell": {"a": 3.955, "c": 6.997}, "sites": [["Pd", "1a", 0, 0, 0], ["Pd", "4i", 0, 0.5, 0.2708], ["Zn", "1c", 0.5, 0.5, 0], ["Se", "1b", 0, 0, 0.5]], "relaxed_in": "r²SCAN", "starting_structure": "a calculated one from the Materials Project", "slab": {"atoms": 28, "thickness_A": 14.0, "surface_cell": {"a": 5.59, "b": 5.59, "gamma": 90.0}}}, "values": {"surface_energy_J_per_m2": 0.99, "work_function_eV": 5.26, "tensile_surface_stress_averaged_over_directions_N_per_m": 1.6, "outer_atoms_move_out_from_slab_middle_A": {"Se": -0.23}}, "ground_state": {"method": "r²SCAN", "program": "dft", "energy_above_hull_meV_per_atom": 0, "magnetic_order": "none"}, "run_times": {"this_property": ["The learned potential PET-OMat, first guess at the structure, which DFT may not use (7 atoms): 13 s on 4 vCPUs (AMD EPYC).", "The learned potential PET-OMat, screening and relaxations of candidate slabs, 3 runs (at most 112 atoms): from 46 s (1 face) to 3.0 min (13 faces) on 16 vCPUs, summing to 4.6 min.", "r²SCAN relaxation in a fixed cell, 5 runs (cell with vacuum): from 23 s (28 atoms, 49 k-points, 4 steps) to 1.9 min (56 atoms, 30 k-points, 5 steps) on 16 vCPUs (AMD EPYC), summing to 5.7 min.", "r²SCAN single point, 8 runs: from 23 s (28 atoms, 100 k-points, cell with vacuum) to 1.9 min (56 atoms, 56 k-points, cell with vacuum) on 16 vCPUs (AMD EPYC), summing to 7.3 min.", "r²SCAN single point, 2 runs (7 atoms): 31 s (1,904 k-points) and 45 s (1,862 k-points) on 4 vCPUs (AMD EPYC).", "Together these used 4.8 vCPU-hours.", "These runs were for 5 cuts of its faces together."]}}